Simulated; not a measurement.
{"series": "recombinative desorption, as the reaction changes (crystal: Si₀.₅Ge₀.₅; face: (001)-2×1; cover of the other sites: none; site: neighbouring atoms of two dimers in one row; site's atoms: Ge and Ge; strain: that of growth on Si)", "what_changes": "the reaction", "about": "These values are gathered from the members' own records, and the series may have further members that aren't given here. A pair of members is compared in the methods that have both. The methods disagree on it if two put it in opposite orders, each by more than any stated margin, and it's otherwise too close to tell if one is within that margin. Signs are counted likewise. A percentage is null where the mean size is within the margin. Agreement between methods doesn't show that they're right.", "quantities": [{"quantity": "the barrier from the lowest earlier minimum on the surface to the saddle, in eV", "methods_and_checks": ["Plane-wave PAW DFT on slabs in the DFT code, with no zero-point terms. A learned potential proposed the structures, r²SCAN+rVV10 converged them, and any other method is a single point on those. This sort of step missed our check against measurements. Against 6 measured barriers to the desorption of H₂ from Si, Ge and diamond, and of HCl and HBr from Ge, with zero-point terms added and the lowest of our mechanisms for each, r²SCAN+rVV10 was off by 0.33 eV on average (15% of their mean size), and too high in 4. On the same structures the error was 0.34 eV (15%) in HSE06-D3(BJ), 0.43 eV (19%) in rev-vdW-DF2, 0.49 eV (21%) in RPBE. Of 8 differences over 0.3 eV between those cases, r²SCAN+rVV10 had the right sign in 8, and was off by 0.63 eV (39%) on average. Most of the references rest on desorption peaks with an assumed prefactor, and are uncertain by about 15%. The largest misses, on diamond, are each for one mechanism. RPBE has no dispersion term, so can put a state that dispersion binds, as it does a large adsorbed molecule, far too high. The methods' agreement is therefore also counted without it."], "members": [{"member": "Cl* + H* → HCl(g), at neighbouring atoms of two dimers in one row (Ge–Cl and Ge–H)", "note": "Its own record lists a doubt. Its saddle is very loose, or another motion's.", "r²SCAN+rVV10": 1.39, "HSE06-D3(BJ)": 1.32, "rev-vdW-DF2": 1.15, "RPBE": 1.11}, {"member": "H* + H* → H₂(g), at neighbouring atoms of two dimers in one row (Ge–H and Ge–H)", "note": "Its own record lists a doubt.", "r²SCAN+rVV10": 1.42, "HSE06-D3(BJ)": 1.49, "rev-vdW-DF2": 1.19, "RPBE": 1.21}], "agreement": {"margin": 0.03, "all methods but RPBE": {"on_each_member's_sign": {"agree": 2, "disagree": 0}, "on_each_pair's_order": {"agree": 0, "disagree": 0, "too_close_to_tell": 1}}, "all methods": {"on_each_member's_sign": {"agree": 2, "disagree": 0}, "on_each_pair's_order": {"agree": 0, "disagree": 0, "too_close_to_tell": 1}}, "HSE06-D3(BJ) against r²SCAN+rVV10": {"on_each_member's_sign": {"agree": 2, "disagree": 0}, "on_each_pair's_order": {"agree": 0, "disagree": 0, "too_close_to_tell": 1}, "mean_difference": 0.0, "mean_absolute_difference_as_percent_of_the_mean_size": 5.0, "mean_absolute_difference_in_changes_between_members_as_percent_of_their_mean_size": 466.7}, "rev-vdW-DF2 against r²SCAN+rVV10": {"on_each_member's_sign": {"agree": 2, "disagree": 0}, "on_each_pair's_order": {"agree": 0, "disagree": 0, "too_close_to_tell": 1}, "mean_difference": -0.235, "mean_absolute_difference_as_percent_of_the_mean_size": 16.7, "mean_absolute_difference_in_changes_between_members_as_percent_of_their_mean_size": 33.3}, "RPBE against r²SCAN+rVV10": {"on_each_member's_sign": {"agree": 2, "disagree": 0}, "on_each_pair's_order": {"agree": 0, "disagree": 0, "too_close_to_tell": 1}, "mean_difference": -0.245, "mean_absolute_difference_as_percent_of_the_mean_size": 17.4, "mean_absolute_difference_in_changes_between_members_as_percent_of_their_mean_size": 233.3}}}, {"quantity": "the largest rise on the whole way from the reactants to the products, any desorption included, in eV", "methods_and_checks": ["Plane-wave PAW DFT on slabs in the DFT code, with no zero-point terms. A learned potential proposed the structures, r²SCAN+rVV10 converged them, and any other method is a single point on those. This sort of step missed our check against measurements. Against 6 measured barriers to the desorption of H₂ from Si, Ge and diamond, and of HCl and HBr from Ge, with zero-point terms added and the lowest of our mechanisms for each, r²SCAN+rVV10 was off by 0.33 eV on average (15% of their mean size), and too high in 4. On the same structures the error was 0.34 eV (15%) in HSE06-D3(BJ), 0.43 eV (19%) in rev-vdW-DF2, 0.49 eV (21%) in RPBE. Of 8 differences over 0.3 eV between those cases, r²SCAN+rVV10 had the right sign in 8, and was off by 0.63 eV (39%) on average. Most of the references rest on desorption peaks with an assumed prefactor, and are uncertain by about 15%. The largest misses, on diamond, are each for one mechanism. RPBE has no dispersion term, so can put a state that dispersion binds, as it does a large adsorbed molecule, far too high. The methods' agreement is therefore also counted without it."], "members": [{"member": "Cl* + H* → HCl(g), at neighbouring atoms of two dimers in one row (Ge–Cl and Ge–H)", "note": "Its own record lists a doubt.", "r²SCAN+rVV10": 1.73, "HSE06-D3(BJ)": 1.67, "rev-vdW-DF2": 1.43, "RPBE": 1.11}, {"member": "H* + H* → H₂(g), at neighbouring atoms of two dimers in one row (Ge–H and Ge–H)", "note": "Its own record lists a doubt.", "r²SCAN+rVV10": 1.42, "HSE06-D3(BJ)": 1.49, "rev-vdW-DF2": 1.19, "RPBE": 1.21}], "agreement": {"margin": 0.03, "all methods but RPBE": {"on_each_member's_sign": {"agree": 2, "disagree": 0}, "on_each_pair's_order": {"agree": 1, "disagree": 0}}, "all methods": {"on_each_member's_sign": {"agree": 2, "disagree": 0}, "on_each_pair's_order": {"agree": 0, "disagree": 1}}, "HSE06-D3(BJ) against r²SCAN+rVV10": {"on_each_member's_sign": {"agree": 2, "disagree": 0}, "on_each_pair's_order": {"agree": 1, "disagree": 0}, "mean_difference": 0.005, "mean_absolute_difference_as_percent_of_the_mean_size": 4.1, "mean_absolute_difference_in_changes_between_members_as_percent_of_their_mean_size": 41.9}, "rev-vdW-DF2 against r²SCAN+rVV10": {"on_each_member's_sign": {"agree": 2, "disagree": 0}, "on_each_pair's_order": {"agree": 1, "disagree": 0}, "mean_difference": -0.265, "mean_absolute_difference_as_percent_of_the_mean_size": 16.8, "mean_absolute_difference_in_changes_between_members_as_percent_of_their_mean_size": 22.6}, "RPBE against r²SCAN+rVV10": {"on_each_member's_sign": {"agree": 2, "disagree": 0}, "on_each_pair's_order": {"agree": 0, "disagree": 1}, "mean_difference": -0.415, "mean_absolute_difference_as_percent_of_the_mean_size": 26.3, "mean_absolute_difference_in_changes_between_members_as_percent_of_their_mean_size": 132.3}}}, {"quantity": "the reaction energy, in eV", "methods_and_checks": ["Plane-wave PAW DFT on slabs in the DFT code, with no zero-point terms. A learned potential proposed the structures, r²SCAN+rVV10 converged them, and any other method is a single point on those. This sort of step missed our check against measurements. Against 6 measured barriers to the desorption of H₂ from Si, Ge and diamond, and of HCl and HBr from Ge, with zero-point terms added and the lowest of our mechanisms for each, r²SCAN+rVV10 was off by 0.33 eV on average (15% of their mean size), and too high in 4. On the same structures the error was 0.34 eV (15%) in HSE06-D3(BJ), 0.43 eV (19%) in rev-vdW-DF2, 0.49 eV (21%) in RPBE. Of 8 differences over 0.3 eV between those cases, r²SCAN+rVV10 had the right sign in 8, and was off by 0.63 eV (39%) on average. Most of the references rest on desorption peaks with an assumed prefactor, and are uncertain by about 15%. The largest misses, on diamond, are each for one mechanism. RPBE has no dispersion term, so can put a state that dispersion binds, as it does a large adsorbed molecule, far too high. The methods' agreement is therefore also counted without it."], "members": [{"member": "Cl* + H* → HCl(g), at neighbouring atoms of two dimers in one row (Ge–Cl and Ge–H)", "note": "Its own record lists a doubt.", "r²SCAN+rVV10": 1.73, "HSE06-D3(BJ)": 1.67, "rev-vdW-DF2": 1.43, "RPBE": 1.07}, {"member": "H* + H* → H₂(g), at neighbouring atoms of two dimers in one row (Ge–H and Ge–H)", "note": "Its own record lists a doubt.", "r²SCAN+rVV10": 1.0, "HSE06-D3(BJ)": 0.95, "rev-vdW-DF2": 0.64, "RPBE": 0.47}], "agreement": {"margin": 0.03, "all methods but RPBE": {"on_each_member's_sign": {"agree": 2, "disagree": 0}, "on_each_pair's_order": {"agree": 1, "disagree": 0}}, "all methods": {"on_each_member's_sign": {"agree": 2, "disagree": 0}, "on_each_pair's_order": {"agree": 1, "disagree": 0}}, "HSE06-D3(BJ) against r²SCAN+rVV10": {"on_each_member's_sign": {"agree": 2, "disagree": 0}, "on_each_pair's_order": {"agree": 1, "disagree": 0}, "mean_difference": -0.055, "mean_absolute_difference_as_percent_of_the_mean_size": 4.0, "mean_absolute_difference_in_changes_between_members_as_percent_of_their_mean_size": 1.4}, "rev-vdW-DF2 against r²SCAN+rVV10": {"on_each_member's_sign": {"agree": 2, "disagree": 0}, "on_each_pair's_order": {"agree": 1, "disagree": 0}, "mean_difference": -0.33, "mean_absolute_difference_as_percent_of_the_mean_size": 24.2, "mean_absolute_difference_in_changes_between_members_as_percent_of_their_mean_size": 8.2}, "RPBE against r²SCAN+rVV10": {"on_each_member's_sign": {"agree": 2, "disagree": 0}, "on_each_pair's_order": {"agree": 1, "disagree": 0}, "mean_difference": -0.595, "mean_absolute_difference_as_percent_of_the_mean_size": 43.6, "mean_absolute_difference_in_changes_between_members_as_percent_of_their_mean_size": 17.8}}}]}